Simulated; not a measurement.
{"formula": "YHfRh2", "space_group": "P4/mmm", "property": "orbital make-up of the electronic states", "method": {"name": "r²SCAN, with Löwdin's projections of the states", "program": "our DFT code", "known_error": "In our tests on 61 crystals, our DFT code and VASP agreed within 0.05 eV on a centre and 1 point on a share nine times in ten, but another choice of orbitals often changes a share by 10 to 60% of itself, and typically moves a centre by 0.1 eV, or by 0.3 for an early metal's d and 0.7 for a metal's p."}, "notes": ["Our DFT code projects the states on free atoms' orbitals, made orthogonal by Löwdin's method, and our own script averages over energy, so counts and shares are approximate.", "A shell's centre is the mean energy of the middle 80% of its filled states, over all its element's atoms, and its marks are the means around their 10% and 90% points. Its count includes its share of the bonds, so a formally empty shell has one too.", "Energies are from the Fermi level, and states are counted down to −12 eV, or −17 for Y 4d and Hf 5d. A shell may have gaps between its marks, so its centre is a mean and needn't be a level. Weight in a distant band can pull a mark far out, and the centre too.", "Densities of states are of both spins, and are converged to about 5%, except beside narrow peaks and in dips. Those at the Fermi level are averaged over about 0.1 eV, so beside a steep edge they take in its tail.", "The rest of the states lies in shells that aren't named, such as most elements' outer s, or in no orbital, as between the atoms. Most metals' empty p shells aren't projected on, so their neighbours' counts and shares take in part of that weight.", "The d shell of Y is wide enough to take in part of the neighbours' states, so its weight in the filled states and at the Fermi level can be too high.", "These states are calculated without spin–orbit coupling, which would split Hf 5d."], "caution": "The crystal's structure or ground state is in some doubt; see the notes after the results.", "structure": {"cell": {"a": 4.779, "c": 3.232}, "sites": [["Y", "1a", 0, 0, 0], ["Hf", "1c", 0.5, 0.5, 0], ["Rh", "2e", 0, 0.5, 0.5]], "relaxed_in": "r²SCAN", "starting_structure": "a calculated one from the Alexandria database"}, "values": {"filled_shells": {"Y 4d": {"electrons_per_atom": 2.1, "centre_eV": -3.08, "lower_mark_eV": -4.6, "upper_mark_eV": -1.0}, "Hf 5d": {"electrons_per_atom": 2.7, "centre_eV": -2.92, "lower_mark_eV": -4.5, "upper_mark_eV": -0.7}, "Rh 4d": {"electrons_per_atom": 8.3, "centre_eV": -2.98, "lower_mark_eV": -4.2, "upper_mark_eV": -1.7}}, "states_at_the_fermi_level_per_eV_per_atom": 0.64, "mean_states_per_eV_per_atom_in_ranges_from_the_fermi_level": {"−1.5 to 0 eV": 0.42, "−0.3 to 0 eV": 0.61, "0 to 0.3 eV": 0.72, "0 to 1.5 eV": 0.91}, "shares_at_the_fermi_level_percent": {"Rh 4d": 42, "Hf 5d": 29, "Y 4d": 13, "the rest": 17}, "states_at_the_fermi_level_per_eV_per_atom_of_its_element": {"Y 4d": 0.32, "Hf 5d": 0.73, "Rh 4d": 0.54}}, "ground_state": {"method": "r²SCAN", "program": "our DFT code", "energy_above_hull_meV_per_atom": 72, "magnetic_order": "none"}, "notes_on_the_results": {"notes": ["Within 1.5 eV of the Fermi level the density of states, per eV and atom and averaged over about 0.1 eV, is highest (1.31) at +1.45 eV. Within 1.5 eV of the Fermi level it is lowest (0.26) at −0.80 eV.", "The remaining notes are on the crystal's structure and ground state.", "Another structure of this formula, one from Alexandria in space group P4/mmm too but with its atoms arranged differently, lies 66 meV per atom below the crystal."]}, "run_times": {"this_property": ["Our DFT code, r²SCAN single point with density of states (4 atoms, 704 k-points, 3,920-point k-mesh for the density of states): 22 s on 4 vCPUs (Intel Xeon)."]}}